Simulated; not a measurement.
{"formula": "CsAgF2", "space_group": "Cmcm", "property": "spin–orbit splittings at the band edges", "method": {"name": "r²SCAN with spin–orbit coupling", "program": "dft", "known_error": "In our tests on 11 semiconductors with no atom heavier than tellurium, r²SCAN's split-off energies were typically 5% under the measured ones (in Carrier and Wei, arXiv:cond-mat/0403409), while its gaps are usually too narrow, and its spin splittings have had only one test against measurement (Sakano et al., arXiv:1205.3005)."}, "notes": ["The bands, and so the gap, were made self-consistent with spin–orbit coupling, with no atom moved.", "The crystal has an inversion, which with time reversal keeps every level twofold, so no band's spins are split.", "Coordinates of k are in the reciprocal axes of the conventional cell.", "The remaining notes are on the crystal's structure and ground state.", "r²SCAN puts Cu's and Ag's filled d levels too high, so such a compound's gap is typically 1 to 2 eV too narrow, and can close."], "structure": {"cell": {"a": 3.774, "b": 17.531, "c": 4.856}, "sites": [["Cs", "4c", 0, 0.0815, 0.25], ["Ag", "4c", 0, 0.3009, 0.25], ["F", "4c", 0, 0.4307, 0.25], ["F", "4c", 0, 0.7152, 0.25]], "relaxed_in": "r²SCAN", "starting_structure": "a calculated one from the Open Quantum Materials Database"}, "values": {"r²SCAN_gap_without_the_coupling_eV": 1.85, "r²SCAN_gap_with_the_coupling_eV": 1.81, "valence_top_at": "near k = (0.47, 0.03, 0.48)", "conduction_bottom_at": "Γ", "valence_spin_splitting_meV": 0, "valence_spin_splitting_coefficient_α_eV_Å": 0, "conduction_spin_splitting_meV": 0, "conduction_spin_splitting_coefficient_α_eV_Å": 0}, "ground_state": {"method": "r²SCAN", "program": "dft", "energy_above_hull_meV_per_atom": 45, "magnetic_order": "none"}, "notes_on_the_results": {"notes": ["Without the coupling, neither edge is a threefold level that lies clear of the other bands, so no split-off energy is given."]}, "run_times": {"this_property": ["r²SCAN+SOC single point with band energies (8 atoms, 60 k-points, with a search for the band edges over many further k-points): 7 s on 16 vCPUs (AMD EPYC)."]}}